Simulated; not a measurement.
{"formula": "YbFeO3", "space_group": "Pnma", "property": "relaxed structure and ground state", "method": {"name": "PBE", "program": "dft", "in_general": "The crystal is relaxed with density functional theory in a plane-wave PAW code, using PBE, a GGA functional, with spin. DFT starts from a learned potential's guess (PET-MAD or PET-OMat) where that lies near the starting structure, and from the starting structure too where the guess goes far. A few collinear magnetic orders are tried wherever a moment survives, and the relaxation keeps the starting symmetry unless such an order lowers it. All this is at 0 K, for perfectly ordered crystals, without zero-point energy, spin–orbit coupling, a Hubbard U or long-range dispersion forces.", "caveats": ["The ground state's runs didn't search the filling of the open d or f shell, so a state of lower energy, perhaps with a gap, may have been missed."]}, "notes": ["Yb's 4f electrons are in the valence. Functionals often place such levels poorly, and we haven't tested PBE on them."], "values": {"volume_Å3_per_atom": 10.75, "density_g_per_cm3": 8.55, "formation_energy_eV_per_atom": -2.137, "band_gap_eV": 0.0, "magnetic_order": "ferromagnetic", "net_spin_moment_μB_per_formula_unit": 3.76, "largest_atomic_spin_moment_μB": 2.59}, "structure": {"cell": {"a": 5.488, "b": 7.483, "c": 5.238}, "sites": [["Yb", "4c", 0.0647, 0.25, 0.4829], ["Fe", "4a", 0, 0, 0], ["O", "4c", 0.4769, 0.25, 0.5919], ["O", "8d", 0.2023, 0.5481, 0.7003]], "relaxed_in": "PBE", "starting_structure": "a measured one from the Crystallography Open Database", "before_relaxation": {"space_group": "Pnma", "cell": {"a": 5.557, "b": 7.57, "c": 5.233}, "sites": [["Yb", "4c", 0.0708, 0.25, 0.4806], ["Fe", "4a", 0, 0, 0], ["O", "4c", 0.4537, 0.25, 0.6169], ["O", "8d", 0.1923, 0.5599, 0.6886]]}}, "measured": ["Measured at an unlisted temperature: a = 5.557 Å, b = 7.570 Å and c = 5.233 Å (Marezio et al., Acta Crystallographica B 26, 2008, 1970; COD 2107089). The relaxed volume is 2.3% smaller. In the measured cell, the relaxed fractional coordinates put every atom within 0.19 Å of its measured place."], "notes_on_the_results": {"notes": ["Relaxed YbFeO₃: space group Pnma, 20 atoms in the primitive cell, 10.75 Å³ per atom, 8.55 g/cm³", "Neighbours: Yb has 8 O at 2.28 to 2.62 Å [1 more O at 3.05 Å]. Fe has 6 O (2 at 1.94, 2 at 1.96 and 2 at 1.97 Å) [FeO₆ octahedron]. O1 has 2 Fe at 1.94 Å (150° apart) and 2 Yb at 2.28 and 2.33 Å. O2 has 2 Fe at 1.96 and 1.97 Å (150° apart) and 3 Yb (1 at 2.31, 1 at 2.47 and 1 at 2.62 Å). The shortest Yb–Fe distance is 3.04 Å, Yb–Yb 3.67 Å and Fe–Fe 3.74 Å.", "Formation energy: −2.137 eV per atom, from fcc Yb (space group Fm-3m), ferromagnetic bcc Fe (space group Im-3m) and O₂ molecules.", "Magnetism: ferromagnetic, with a net moment of 3.76 μB per formula unit (μ₀M = 0.815 T). The pairs of Fe spins that O bridges at over 140° are Fe–O–Fe at 3.74 Å (150°) and 3.79 Å (150°). The moments within atomic spheres, whose radii are about 0.4 of each atom's shortest bond and so grow with it, are Yb 0.55, Fe 2.59, O1 0.12, O2 0.12 μB.", "This is the lowest state found from 20 collinear starts. On the structure relaxed from parallel spins, rougher runs with fewer k-points give the states these energies in meV per Yb or Fe atom, by the share of pairs that are opposed: parallel, 0; none of Fe–Fe at 3.74 Å, half at 3.79 Å and half of Yb–Yb at 3.67 Å, +20; half of Fe–Fe at 3.74 Å, half at 3.79 Å and none of Yb–Yb at 3.67 Å, +24; all of Fe–Fe at 3.74 Å, all at 3.79 Å and none of Yb–Yb at 3.67 Å, +68. With each relaxed and with the full k-points, the best other state of short period (all of Fe–Fe at 3.74 Å, none at 3.79 Å and none of Yb–Yb at 3.67 Å) lies 25 meV per Yb or Fe atom higher. An order that turns over less often, as with two layers up and two down, or unevenly, as with one spin in four, lies closer to parallel spins, at +10.6 meV per Yb or Fe atom with the full k-points, but isn't counted as the best other state. The list leaves out further states, from +26 up.", "Band gap (PBE): none, so it is a metal. The density of states at the Fermi level, averaged over about 0.1 eV, is 1.27 per eV per atom. Its spin polarisation is 79%, in favour of the minority spin."]}, "run_times": {"this_calculation": ["PBE single point, 14 runs (20 atoms): from 13 s (96 k-points, light settings) to 6.2 min (72 k-points, spin-polarised, light settings) on 4 vCPUs, summing to 39 min.", "PBE single point, 14 runs (spin-polarised): from 27 s (20 atoms, 72 k-points, light settings) to 15 min (40 atoms, 224 k-points) on 16 vCPUs, summing to 50 min.", "PBE single point (40 atoms, 224 k-points, spin-polarised): 20 min on 32 vCPUs (Intel Xeon).", "PBE relaxation, 7 runs (spin-polarised): from 3.0 min (20 atoms, 200 k-points, 8 steps) to 37 min (40 atoms, 96 k-points, 14 steps) on 16 vCPUs, summing to 2.0 h.", "PBE single point, with its SCF unconverged (20 atoms, 96 k-points, spin-polarised, light settings): 3.9 min on 4 vCPUs (Intel Xeon).", "PBE single point, with its SCF unconverged (40 atoms, 224 k-points, spin-polarised): 7.8 min on 16 vCPUs (Intel Xeon).", "PBE relaxation, with its SCF unconverged (20 atoms, 150 k-points, spin-polarised, 1 step): 79 s on 16 vCPUs (AMD EPYC).", "PBE single point with band energies (20 atoms, 448 k-points, bands at 205 k-points, spin-polarised): 77 s on 16 vCPUs (AMD EPYC).", "Together these used 62 vCPU-hours."]}}